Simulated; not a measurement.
{"formula": "Mg4MnS5", "space_group": "C2/m", "property": "electric field gradients and quadrupole couplings", "method": {"name": "r²SCAN", "program": "dft", "known_error": "In our tests on 74 crystals, none a known magnet or with a U, 83 quadrupole couplings lay typically 10% from the measured ones, but small ones can be far off, and in four salts with nearly degenerate d orbitals Fe's Mössbauer splittings were mostly 1.6 to 3 times too large."}, "notes": ["The gradients are for atoms at rest. Vzz is the tensor's principal value of largest size. A coupling is the size of eQVzz/h, for the isotope's tabulated quadrupole moment Q (Stone, IAEA, INDC(NDS)-0833, 2021). A site's number counts its element's sites in the structure's order.", "The remaining notes are on the crystal's structure and ground state.", "A non-collinear magnetic order, of which none was calculated, may be lower.", "r²SCAN can choose the wrong magnetic order, or give one to a crystal that really has none."], "caution": "The crystal's structure or ground state is in some doubt; see the notes after the results.", "values": {"sites": {"Mg1": {"Vzz_1e21_V_per_m2": 0.011, "asymmetry": 0.31, "isotope": "25Mg", "quadrupole_coupling_size_MHz": 0.052, "highest_NQR_line_MHz": 0.015}, "Mg2": {"Vzz_1e21_V_per_m2": 0.008, "asymmetry": 0.62, "isotope": "25Mg", "quadrupole_coupling_size_MHz": 0.037, "highest_NQR_line_MHz": 0.01}, "Mn": {"Vzz_1e21_V_per_m2": 0.033, "asymmetry": 0.58, "Vzz_axis": "along b", "isotope": "55Mn", "quadrupole_coupling_size_MHz": 0.262, "highest_NQR_line_MHz": 0.074}, "S1": {"Vzz_1e21_V_per_m2": 0.045, "asymmetry": 0.36, "isotope": "33S", "quadrupole_coupling_size_MHz": 0.075, "highest_NQR_line_MHz": 0.038}, "S2": {"Vzz_1e21_V_per_m2": 0.82, "asymmetry": 0.03, "isotope": "33S", "quadrupole_coupling_size_MHz": 1.38, "highest_NQR_line_MHz": 0.691}, "S3": {"Vzz_1e21_V_per_m2": -0.86, "asymmetry": 0.02, "isotope": "33S", "quadrupole_coupling_size_MHz": 1.45, "highest_NQR_line_MHz": 0.724}}}, "structure": {"cell": {"a": 12.201, "b": 3.679, "c": 9.012, "beta": 119.5}, "sites": [["Mg", "4i", 0.2004, 0, 0.7999], ["Mg", "4i", 0.4005, 0, 0.6008], ["Mn", "2a", 0, 0, 0], ["S", "2c", 0, 0, 0.5], ["S", "4i", 0.1999, 0, 0.3], ["S", "4i", 0.4, 0, 0.0999]], "relaxed_in": "r²SCAN", "starting_structure": "a calculated one from the Alexandria database"}, "ground_state": {"method": "r²SCAN", "program": "dft", "energy_above_hull_meV_per_atom": 15, "magnetic_order": "antiferromagnetic"}, "notes_on_the_results": {"notes": ["By Löwdin's projections, Mn's d orbitals hold 5.34 electrons, and dxy + dx²−y² − (dxz + dyz)/2 − dz² is 0.00, with z along the axis of Vzz. These counts move charge from anions to cations, so they compare only between sites with like neighbours, and to about 0.03 electron. A positive imbalance makes Vzz more positive, but uneven p orbitals, which aren't counted, often outweigh it.", "The gradients are those of the magnetic state, whose order, uneven filling of the orbitals or slight distortion can give a site a gradient or an asymmetry that the structure's symmetry forbids. Where it makes a site's atoms differ, the largest is given. Vzz runs from −0.86 to −0.83 at S3. An NQR line leaves out the hyperfine field of that order, which would split it.", "The remaining notes are on the crystal's structure and ground state.", "Without a U, the gap in r²SCAN of a compound with moments on an open d shell can be several times too narrow."]}, "run_times": {"this_property": ["r²SCAN single point with electric field gradients (40 atoms, 72 k-points, spin-polarised): 58 s on 16 vCPUs (AMD EPYC).", "r²SCAN single point (40 atoms, 72 k-points, spin-polarised): 97 s on 16 vCPUs (AMD EPYC).", "Together these used 41 vCPU-minutes."]}}